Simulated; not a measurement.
{"formula": "Ti2AlC", "space_group": "P6_3/mmc", "property": "thermal expansion", "method": {"name": "the quasi-harmonic approximation to first order (Grüneisen's relation), by finite displacements in r²SCAN", "program": "The DFT code for the forces and stresses, with our own scripts for the phonons and their sums", "known_error": "In our test of r²SCAN on 24 metals, mostly elements, the mean coefficient near 300 K was typically 10% from the measured one, and nine in ten were within 27%, while along an axis r²SCAN and PBEsol differed by up to 7 × 10⁻⁶/K in seven metals, and by 17 in a layered one."}, "notes": ["The phonons are frozen waves at 2 special wavevectors, in supercells of up to 32 atoms, with the crystal pulled and pushed by up to 0.8%.", "The modes and the stiffness are kept as at 0 K, so above 300 K a real crystal's coefficient usually rises further than these do.", "The full quasi-harmonic approximation, which lets the crystal soften as it swells, is no surer than the first order. Here it takes each frequency as a straight line in the strain, which raised its value by 1 to 8% in our test on seven cubic crystals.", "In our test, a finer set of wavevectors typically moved the Grüneisen parameter of a group of modes by under 0.1, but by up to 0.4, and its mean frequency by up to 6%.", "In a metal the axes are much less sure than their mean.", "Left out are defects, melting and other changes of phase, and any anharmonicity beyond the modes' shift with strain.", "The electrons are smeared by 0.25 eV, which weakens any anomaly that comes from the Fermi surface.", "A mean coefficient is over the directions, and at one temperature unless a range is named. The bulk moduli are Reuss's bound. Those at 0 and 300 K are the static lattice's at those temperatures' volumes, so they have only the softening that comes from swelling. The modes are grouped by frequency, and their Grüneisen parameters are weighted by heat capacity. Those, the thermal pressures and any compliances are at the volume of 0 K with zero-point motion, and the mean coefficient is the thermal pressure over three times the modulus there."], "structure": {"cell": {"a": 3.055, "c": 13.717}, "sites": [["Ti", "4f", "1/3", "2/3", 0.5834], ["Al", "2c", "1/3", "2/3", 0.25], ["C", "2a", 0, 0, 0]], "relaxed_in": "r²SCAN", "starting_structure": "a calculated one from the Materials Project"}, "values": {"mean_linear_expansion_at_300_K_1e-6_per_K": 6.8, "expansion_by_axis_at_300_K_1e-6_per_K": {"a": 7.0, "b": 7.0, "c": 6.4}, "thermal_pressure_by_axis_at_300_K_MPa_per_K": {"a": 3.1, "b": 3.1, "c": 2.7}, "compliances_at_0_K_per_TPa": {"S11 + S12": 2.82, "S13": -0.6, "S33": 3.74}, "mean_linear_expansion_by_temperature_1e-6_per_K": {"100 K": 2.6, "200 K": 5.5, "300 K": 6.8, "400 K": 7.4, "500 K": 7.8, "700 K": 8.1, "1000 K": 8.3, "1300 K": 8.4}, "mean_linear_expansion_from_300_to_1000_K_1e-6_per_K": 7.9, "fully_quasi_harmonic_expansion_at_300_K_1e-6_per_K": 7.0, "mean_gruneisen_parameter_at_300_K": 1.25, "mean_frequency_by_third_of_the_modes_cm-1": {"lowest": 195, "middle": 293, "highest": 563}, "gruneisen_parameter_by_third_of_the_modes": {"lowest": 1.3, "middle": 1.3, "highest": 1.1}, "part_of_mean_expansion_by_third_of_the_modes_1e-6_per_K": {"lowest": 2.9, "middle": 2.6, "highest": 1.4}, "thermal_pressure_at_300_K_MPa_per_K": 2.9, "zero_point_swelling_percent_of_volume": 0.61, "volume_at_300_K_Å3_per_atom": 13.99, "density_at_300_K_g_per_cm3": 4.0, "static_bulk_modulus_GPa": 146, "bulk_modulus_at_0_K_GPa": 143, "bulk_modulus_at_300_K_GPa": 141, "heat_capacity_at_constant_pressure_at_300_K_J_per_K_mol_atoms": 19.9, "specific_heat_at_300_K_J_per_g_K": 0.59, "electrons_part_of_heat_capacity_J_per_K_mol_atoms": 0.2}, "measured": ["The measured bulk modulus is 144 GPa, from the speeds of sound, on a polycrystal (Hettinger et al., Physical Review B, 2005).", "Measured: bulk modulus 144 GPa (MAX phase).", "Measured: density 4.1 g/cm³ (211 MAX phase).", "Measured: heat capacity 78 J/(mol K) (ceramic, 298 K).", "Measured: linear thermal expansion coefficient 8.2 10⁻⁶/K (polycrystal, 298 to 1573 K, dilatometry).", "Measured: linear thermal expansion coefficient 8.2 10⁻⁶/K (ceramic).", "Measured: linear thermal expansion coefficient 10 10⁻⁶/K (211 MAX phase, along c, high-temperature diffraction).", "Measured: linear thermal expansion coefficient 8.8 10⁻⁶/K (211 MAX phase, polycrystal, dilatometry).", "Measured: linear thermal expansion coefficient 8.1 10⁻⁶/K (average over a and c axes, X-ray diffraction).", "Measured: linear thermal expansion coefficient 9.62 10⁻⁶/K (ceramic)."], "ground_state": {"method": "r²SCAN", "program": "dft", "energy_above_hull_meV_per_atom": 0, "magnetic_order": "none"}, "notes_on_the_results": {"notes": ["The wavevectors were chosen by the learned potentials PET-OMAD and PET-MAD, which give 9.4 and 6.7 × 10⁻⁶/K for the mean coefficient, on structures that the potentials relaxed and DFT didn't. In our tests such a set typically missed a denser one's mean coefficient by 1%, and one time in ten by 4%, and an axis by three times as much.", "No mode at these wavevectors has a negative Grüneisen parameter.", "In DFT the crystal passes our test of stability at the wavevectors that give these numbers, near the volume that zero-point motion gives it. It is stable throughout the zone in the learned potentials PET-OMAD, PET-MAD and PET-OMat, on structures that the potentials relaxed and DFT didn't.", "A separate calculation of its harmonic spectrum, by frozen waves, found no imaginary mode at its own wavevectors."]}, "run_times": {"this_property": ["The learned potential PET-OMAD, relaxation, and quasi-harmonic phonons in supercells (8-atom unit cell): 75 s on 4 vCPUs (Intel Xeon).", "The learned potential PET-MAD, relaxation, and quasi-harmonic phonons in supercells (8-atom unit cell): 2.1 min on 4 vCPUs (AMD EPYC).", "The learned potential PET-OMat, relaxation, and quasi-harmonic phonons in supercells (8-atom unit cell): 2.0 min on 4 vCPUs (AMD EPYC).", "r²SCAN single point, 12 runs (8 atoms, 1,024 k-points): 5 to 7 s each on 4 vCPUs (AMD EPYC), summing to 68 s.", "r²SCAN single point, 28 runs (32 atoms): from 19 s to 63 s (both of those: 60 k-points) on 16 vCPUs, summing to 18 min.", "Together these used 5.4 vCPU-hours."]}}